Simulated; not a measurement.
{"formula": "LiTi2I6", "space_group": "P-1", "property": "Bader charges", "method": {"name": "r²SCAN+U+rVV10 (U = 1.4 eV on Ti), with Bader's analysis of the density", "program": "our DFT code", "known_error": "In our tests on over 100 crystals, our DFT code's and VASP's mean charges of an element differed by 0.01 e in the median, and by about 0.3 e at most, in perchlorates, where our DFT code's match a calculation with all the electrons."}, "notes": ["Sites are numbered by element in the order of the structure's list, and are given only where an element's atoms differ by 0.05 e or more.", "A Bader charge is not an oxidation state: in a salt it's usually smaller, and in an alloy it also counts how the atoms share the space.", "Our own script averages the atoms' charges, and gives any maximum of the density on a bond between two like atoms of a non-metal or metalloid to those atoms.", "The values leave out spin–orbit coupling.", "The remaining notes are on the crystal's structure and ground state.", "In our tests on five chlorides and bromides, the gap in r²SCAN with a U was up to 1.5 eV too narrow.", "r²SCAN+U+rVV10 can choose the wrong magnetic order, or give one to a crystal that really has none.", "With a U, an order of the d orbitals can distort a crystal far more than it really does."], "structure": {"cell": {"a": 7.275, "b": 8.338, "c": 10.876, "alpha": 100.87, "beta": 96.59, "gamma": 106.92}, "sites": [["Li", "2i", 0.0018, 0.2691, 0.0009], ["Ti", "2i", 0.0007, 0.0849, 0.3226], ["Ti", "2i", 0.0021, 0.5815, 0.3268], ["I", "2i", 0.2319, 0.1974, 0.58], ["I", "2i", 0.2364, 0.7114, 0.5859], ["I", "2i", 0.2413, 0.0398, 0.905], ["I", "2i", 0.2444, 0.8847, 0.256], ["I", "2i", 0.2471, 0.5424, 0.9156], ["I", "2i", 0.2531, 0.3716, 0.2608]], "relaxed_in": "r²SCAN+U+rVV10 (U = 1.4 eV on Ti)", "starting_structure": "a calculated one from the Alexandria database"}, "values": {"mean_charges_e": {"Li": 0.9, "Ti": 1.5, "I": -0.65}, "charges_of_unlike_sites_e": {"Ti1": 1.63, "Ti2": 1.37, "I1": -0.61, "I2": -0.64, "I3": -0.6, "I4": -0.65, "I5": -0.75, "I6": -0.64}, "mean_basin_volumes_Å3": {"Li": 4.1, "Ti": 12.7, "I": 45.8}}, "ground_state": {"method": "r²SCAN+U+rVV10", "program": "our DFT code", "energy_above_hull_meV_per_atom": 15, "magnetic_order": "antiferromagnetic", "kind_of_order_is_decided_in_this_method": false}, "notes_on_the_results": {"notes": ["The remaining notes are on the crystal's structure and ground state.", "The crystal's relaxation began in space group C2/m with 9 atoms in the primitive cell, and didn't keep that symmetry.", "Against the structure on which the magnetic orders were first compared, the lowest one's relaxation shifts atoms by up to 0.15 Å."]}, "run_times": {"this_property": ["Our DFT code, r²SCAN+U+rVV10 single point with Bader charges (36 atoms, 96 k-points, spin-polarised): 8.0 min on 32 vCPUs (Intel Xeon)."]}}